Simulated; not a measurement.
{"formula": "CuTiPS5", "space_group": "P-1", "property": "effective masses", "method": {"name": "r²SCAN+rVV10 without spin–orbit coupling or phonons, as the bare bands' conductivity masses, averaged over each edge's carriers at 300 K", "program": "The DFT code and BoltzTraP2 26.3.1"}, "notes": ["The layers lie in the ac plane.", "A carrier's mass is the harmonic mean over directions.", "The distance to the next band is the least at one k-point, among the states within 0.1 eV of the edge.", "Values are capped at 50 mₑ. A heavier mass is only rough, and the interpolation's noise can make it far too light.", "Coordinates of k are in the reciprocal axes of the conventional cell.", "The remaining notes are on the crystal's structure and ground state.", "r²SCAN+rVV10 puts Cu's and Ag's filled d levels too high, so such a compound's gap is typically 0.6 to 1.1 eV too narrow, and can close."], "caution": "Some of these results are doubtful; see the notes after them.", "structure": {"cell": {"a": 6.962, "b": 6.861, "c": 14.636, "alpha": 78.11, "beta": 89.94, "gamma": 76.73}, "sites": [["Cu", "2i", 0.0364, 0.3402, 0.3684], ["Cu", "2i", 0.4458, 0.7389, 0.8579], ["Ti", "2i", 0.2268, 0.4994, 0.4999], ["Ti", "2i", 0.2714, 0.5018, 0], ["P", "2i", 0.0648, 0.2145, 0.1527], ["P", "2i", 0.4638, 0.656, 0.6451], ["S", "2i", 0.0073, 0.4676, 0.884], ["S", "2i", 0.0594, 0.2358, 0.5265], ["S", "2i", 0.0939, 0.0833, 0.2867], ["S", "2i", 0.1505, 0.8641, 0.9231], ["S", "2i", 0.2581, 0.5463, 0.33], ["S", "2i", 0.2782, 0.4518, 0.6703], ["S", "2i", 0.3152, 0.1398, 0.0753], ["S", "2i", 0.4121, 0.8914, 0.706], ["S", "2i", 0.4399, 0.7582, 0.5017], ["S", "2i", 0.4767, 0.6053, 0.0976]], "relaxed_in": "r²SCAN+rVV10", "starting_structure": "a calculated one from the Open Quantum Materials Database"}, "values": {"electron_mass_mₑ": 1.6, "electron_masses_by_direction_mₑ": {"along a": 0.7, "at 13° from the normal to the ac plane": 2.4, "normal to the ab plane": "over 50"}, "electron_mass_within_layers_mₑ": 1.4, "electron_density_of_states_mass_mₑ": 2.4, "effective_density_of_conduction_states_at_300_K_per_cm3": 9.6e+19, "conduction_bottom_at": "zone-boundary point k = (0, 0, 0.5)", "distance_to_the_next_conduction_band_eV": 0.01, "hole_mass_mₑ": 2.4, "hole_masses_by_direction_mₑ": {"along a": 0.84, "at 18° from b": 41, "at 12° from the normal to the ab plane": "over 50"}, "hole_mass_within_layers_mₑ": 1.6, "hole_density_of_states_mass_mₑ": 5.3, "effective_density_of_valence_states_at_300_K_per_cm3": 3e+20, "valence_top_at": "zone-boundary point k = (0, 0.5, 0)", "distance_to_the_next_valence_band_eV": 0.0}, "ground_state": {"method": "r²SCAN+rVV10", "program": "dft", "energy_above_hull_meV_per_atom": 0, "magnetic_order": "none"}, "notes_on_the_results": {"notes": ["Electrons, whose edge lies at the zone-boundary point k = (0, 0, 0.5): 0.70 mₑ along a, 2.41 at 13° from the normal to the ac plane and 130 normal to the ab plane, with a harmonic mean of 1.61. Within the layers the mass runs from 0.70 mₑ along a to 36.8 along c, with a harmonic mean of 1.37. Their density-of-states mass, with all bands and valleys, is 2.45 mₑ. At the edge's own wavevector, the next band lies 0.08 eV higher. Among the states within 0.1 eV of the edge, that vertical distance falls to about 0.01 eV.", "Holes, whose edge lies at the zone-boundary point k = (0, 0.5, 0): 0.84 mₑ along a, 41.4 at 18° from b and 70 at 12° from the normal to the ab plane, with a harmonic mean of 2.43. Within the layers the mass runs from 0.84 mₑ along a to 63 along c, with a harmonic mean of 1.65. Their density-of-states mass, with all bands and valleys, is 5.25 mₑ. At the edge's own wavevector, the next band lies 0.05 eV lower. Among the states within 0.1 eV of the edge, that vertical distance falls to zero.", "HSE06 puts the conduction bottom at Γ, so the electrons' masses may differ from these.", "The gap of these bands, 0.72 eV, is well under HSE06's with spin–orbit coupling, 1.40, so their edges may be other states than the real ones, or have other shapes."], "on_the_method": {"known_error": "These bands' gap is far from HSE06's, which our tests don't cover, and a light band's mass can then be off by a factor of two or more."}}, "run_times": {"this_property": ["r²SCAN+rVV10 single point with band energies, 6 runs (32 atoms, 40 k-points): from 21 s (bands at 1 k-point) to 79 s (bands at 320 k-points) on 16 vCPUs (AMD EPYC), summing to 5.2 min.", "BoltzTraP2, band interpolation and Boltzmann transport (32 atoms, 10 bands, 505 irreducible k-points): 6 s on 4 vCPUs (AMD EPYC).", "Together these used 83 vCPU-minutes."]}}